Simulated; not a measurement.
{"reaction": "Rh(EtCp)(C2H4)2 → Rh(C2H4)2 + EtCp", "what": "Loss of EtCp from (ethylcyclopentadienyl)bis(ethylene)rhodium as a radical, in the gas", "ligands": {"EtCp": "ethylcyclopentadienyl", "C2H4": "ethylene"}, "about": "Each species is calculated as one uncharged molecule in vacuum, in its lowest form found, whatever its form in a real solid, liquid or vapour. Molecules are chosen to fill series, and some have never been made.", "series": ["Loss of X from Rh(C2H4)2X as a radical, in the gas"], "method": {"program": "The DFT code, in Gaussian basis sets, with all electrons and scalar relativity (X2C).", "structures": "Shapes, conformers and spins were searched with the learned potential OrbMol-v2. The lowest few of each spin were then relaxed in PBE0-D3(BJ), which also gave the harmonic vibrations. That used x2c-TZVPPall on C and H, and the energies' basis on other atoms.", "energies": "Single points on those structures, each with a search for lower electronic states, in x2c-TZVPPall (quadruple zeta from K on) with added diffuse functions, and with no counterpoise correction. Open shells are unrestricted, and so is a singlet where that lowers it. Each species has the spin that is lowest in ωB97M-V, which is the main method. ωB97M(2) is a double hybrid. Its second-order term can fail badly for a partly filled d shell, above all in the first row.", "CCSD(T)": "On restricted Hartree–Fock orbitals, in x2c-TZVPPall, plus MP2's change on going to x2c-QZVPPall with added diffuse functions. Hf to Hg instead have cc-pwCVTZ-PP and cc-pwCVQZ-PP, with core potentials. The valence is correlated, with any shells just under it, and the rest is frozen. It isn't extrapolated to a complete basis.", "thermal_terms": "An ideal gas at 1 bar, of rigid rotors with PBE0-D3(BJ)'s unscaled harmonic vibrations. The entropy of modes under about 100 cm⁻¹ is damped by Grimme's formula. Only one conformer counts, so entropies and free energies of floppy molecules are rough. All the methods share these terms, and the spin–orbit shift.", "charges_and_bond_orders": "Intrinsic charges and spin populations come from the DFT code's own form of intrinsic atomic orbitals, and bond orders are Wiberg–Mayer indices in similar orbitals.", "spin_orbit_coupling": "Its shift is that of self-consistent two-component PBE0, in a triple-zeta basis with spin–orbit core potentials on heavy atoms. A light degenerate radical has its first-order lowering instead, and a free F, Cl or Br atom has its hydride's shift plus that lowering (an atom's from the DFT code's built-in PBE atom)."}, "check_against_measurements": "This reaction counts as unchecked, as the check had too few cases like it. On 30 measured transition metals' bond enthalpies (nearly all to F, Cl or methyl, and none of them to Zr or Hf), ωB97M-V is off by a mean of 18 kJ/mol (4.8%), and passes the marks that were set beforehand.", "check_of_the_search": "Of 139 random reactions that were searched again, with 2.5 times the effort and other random starts, 0 of 263 species and 2 of 32 saddles came out over 4 kJ/mol lower. The largest fall in a barrier was 41 kJ/mol (13%). The reaction enthalpies moved by a mean of 0.1 kJ/mol (0.04%). That leaves out 1 whose repeat hadn't ended.", "doubts": ["Some of these results are doubtful; see the notes after them."], "products_less_reactants": {"enthalpy_at_298_K_kJ_per_mol": {"ωB97M-V": 325.4, "PBE0-D3(BJ)": 325.5, "r²SCAN-D4": 330.5, "ωB97M(2)": 385.4, "CCSD(T)": 369.0}, "agreement": "The 5 values agree on its sign. They span 60 kJ/mol, or 18% of ωB97M-V's.", "its_parts_kJ_per_mol": {"ωB97M-V electronic energy": 344.1, "spin–orbit shift": -2.2, "PBE0-D3(BJ) zero-point energy": -20.6, "heating to 298 K": 4.1}, "PBE0-D3(BJ)_entropy_at_298_K_J_per_mol_K": 211, "ωB97M-V_Gibbs_energy_at_1_bar_kJ_per_mol": {"298 K": 262, "500 K": 219, "700 K": 176}, "D3(BJ)_dispersion's_part_of_PBE0's_value_kJ_per_mol": 30.4}, "the_broken_bond_in_PBE0-D3(BJ)": {"ligand": "EtCp", "binds": "by 5 of its 5 possible donor atoms", "distances_Å": {"Rh–C": [2.195, 2.214, 2.236, 2.265, 2.28]}, "sum_of_those_bonds'_orders": 1.1, "ligand's_intrinsic_charge_e": -0.33, "ligand's_Bader_charge_e": -0.2, "electronic_energy_to_part_the_unrelaxed_fragments_kJ_per_mol": 424, "their_relaxation_afterwards_kJ_per_mol": {"the rest": -60, "the ligand": -19}}, "ceilings_on_the_rate": {"method": "A rough ceiling, as no path was searched: the equilibrium constant, times the rate at which the two products would rejoin if every collision of hard spheres 5 Å across did so, and at most kT/h. A barrier to rejoining, a change of spin or the need to line up makes the real rate lower, perhaps by powers of ten. It's the forward rate alone, in the high-pressure limit, so a small molecule at a reactor's pressure can be far slower, and a surface far faster. The rates aren't checked against measurements, and an error of 10 kJ/mol changes one 8-fold at 300 °C. The methods share their entropies, whose error can be tenfold too, and isn't in the spread.", "200 °C": {"log10_of_the_rate_per_s": {"ωB97M-V": -15.1, "PBE0-D3(BJ)": -15.1, "r²SCAN-D4": -15.7, "ωB97M(2)": -21.7, "CCSD(T)": -19.9}, "spread_across_methods_in_powers_of_ten": 6.6, "in_ωB97M-V": {"set_by": "the products' parting", "ΔH_kJ_per_mol": 325, "log10_of_the_prefactor_of_exp(−ΔH/RT)_per_s": 20.8}}, "300 °C": {"log10_of_the_rate_per_s": {"ωB97M-V": -8.8, "PBE0-D3(BJ)": -8.9, "r²SCAN-D4": -9.3, "ωB97M(2)": -14.3, "CCSD(T)": -12.8}, "spread_across_methods_in_powers_of_ten": 5.5, "in_ωB97M-V": {"set_by": "the products' parting", "ΔH_kJ_per_mol": 325, "log10_of_the_prefactor_of_exp(−ΔH/RT)_per_s": 20.7}}, "400 °C": {"log10_of_the_rate_per_s": {"ωB97M-V": -4.5, "PBE0-D3(BJ)": -4.5, "r²SCAN-D4": -4.9, "ωB97M(2)": -9.1, "CCSD(T)": -7.8}, "spread_across_methods_in_powers_of_ten": 4.7, "in_ωB97M-V": {"set_by": "the products' parting", "ΔH_kJ_per_mol": 324, "log10_of_the_prefactor_of_exp(−ΔH/RT)_per_s": 20.7}}}, "species": [{"species": "Rh(EtCp)(C2H4)2", "name": "(ethylcyclopentadienyl)bis(ethylene)rhodium", "formula": "C11H17Rh", "spin": "singlet", "spins_tried": ["singlet", "triplet"], "starts_relaxed": {"by the learned potential": 50, "by DFT, until clearly higher": 5}, "in_PBE0-D3(BJ)": {"bonds_to_the_centre": [{"ligand": "EtCp", "count": 1, "binds": "by 5 of its 5 possible donor atoms", "distances_Å": {"Rh–C": [2.195, 2.214, 2.236, 2.265, 2.28]}, "sum_of_those_bonds'_orders": 1.1, "ligand's_intrinsic_charge_e": -0.33}, {"ligand": "C2H4", "count": 2, "binds": "by 2 of its 2 possible donor atoms", "distances_Å": {"Rh–C": [2.105, 2.108]}, "sum_of_those_bonds'_orders": 1.06, "ligand's_intrinsic_charge_e": -0.22}], "angles_degrees": {"C2H4–Rh–C2H4": [95], "C2H4–Rh–EtCp": [132, 133]}, "centre's_charge_e": {"intrinsic": 0.76, "Bader": 0.51}, "dipole_moment_D": 1.15, "highest_filled_level_eV": -5.62, "orbital_gap_eV": 5.25, "zero_point_energy_kJ_per_mol": 656.0, "entropy_at_298_K_J_per_mol_K": 474, "strongest_harmonic_infrared_bands_[cm⁻¹,km/mol]": [[797, 28], [1226, 28], [1242, 35], [3130, 99], [3228, 46]], "atoms_Å": "Rh 0.000 0.000 0.000; C 0.975 -2.022 0.300; C -0.386 -2.247 0.017; C -1.385 -2.966 0.862; C -1.115 -2.882 2.354; C -0.641 -1.689 -1.280; C 0.565 -1.175 -1.816; C 1.554 -1.325 -0.806; H 1.491 -2.302 1.204; H -1.410 -4.017 0.551; H -2.381 -2.572 0.641; H -1.083 -1.841 2.680; H -0.159 -3.342 2.612; H -1.891 -3.400 2.920; H -1.598 -1.709 -1.780; H 0.700 -0.728 -2.787; H 2.587 -1.022 -0.882; C -1.769 0.618 0.966; C -1.680 1.233 -0.298; H -2.422 -0.238 1.105; H -1.603 1.198 1.866; H -1.439 2.287 -0.369; H -2.270 0.858 -1.127; C 1.078 1.188 1.368; C 1.176 1.748 0.080; H 1.905 0.615 1.774; H 0.456 1.660 2.118; H 2.079 1.608 -0.504; H 0.629 2.649 -0.163"}}, {"species": "Rh(C2H4)2", "name": "bis(ethylene)rhodium", "formula": "C4H8Rh", "spin": "doublet", "⟨S²⟩_in_ωB97M-V": 0.753, "starts_relaxed": {"by the learned potential": 32, "by DFT, until clearly higher": 3}, "in_PBE0-D3(BJ)": {"bonds_to_the_centre": [{"ligand": "C2H4", "count": 2, "binds": "by 2 of its 2 possible donor atoms", "distances_Å": {"Rh–C": [2.12, 2.123]}, "sum_of_those_bonds'_orders": 1.06, "ligand's_intrinsic_charge_e": -0.19}], "angles_degrees": {"C2H4–Rh–C2H4": [179]}, "centre's_charge_e": {"intrinsic": 0.38, "Bader": 0.32}, "centre's_intrinsic_spin_population": 0.98, "dipole_moment_D": 0.01, "highest_filled_level_eV": -5.44, "orbital_gap_eV": 3.18, "zero_point_energy_kJ_per_mol": 278.6, "entropy_at_298_K_J_per_mol_K": 340, "strongest_harmonic_infrared_bands_[cm⁻¹,km/mol]": [[394, 59], [947, 22], [1260, 86], [1540, 18], [3116, 16]], "atoms_Å": "Rh 0.000 0.000 0.000; C -0.716 1.284 1.532; C 0.011 0.250 2.105; H -1.801 1.257 1.521; H -0.268 2.264 1.394; H -0.496 -0.601 2.551; H 1.037 0.406 2.424; C -0.213 -1.165 -1.759; C 0.945 -0.405 -1.855; H -0.166 -2.213 -1.478; H -1.121 -0.856 -2.270; H 0.959 0.508 -2.441; H 1.915 -0.848 -1.650"}}, {"species": "EtCp", "name": "ethylcyclopentadienyl radical", "formula": "C7H9", "smiles": "CCC1=CC=C[CH]1", "spin": "doublet", "⟨S²⟩_in_ωB97M-V": 0.765}], "notes_on_the_results": {"doubts": ["ωB97M-V's reaction energy is 44 kJ/mol below CCSD(T)'s 388 (both electronic), so the main value is unsure.", "The reaction energy by ωB97M(2) lies 55 kJ/mol outside the range of ωB97M-V, PBE0-D3(BJ) and r²SCAN-D4. Either side may be wrong, as where one determinant describes a species badly."]}, "run_times": ["search over shapes, conformers and spins, with the learned potential OrbMol-v2, 3 runs (13 to 29 atoms): 31 to 263 s each on 4 vCPUs (AMD EPYC, Intel Xeon).", "PBE0-D3(BJ) relaxations and vibrations, in the DFT code (29 atoms): 564 s on 16 vCPUs (AMD EPYC).", "single points in four functionals, with PBE0's charges and bond orders, in the DFT code (29 atoms): 300 s on 16 vCPUs (AMD EPYC).", "PBE0-D3(BJ) relaxations and vibrations, in the DFT code (13 atoms): 431 s on 4 vCPUs (AMD EPYC).", "single points in four functionals, with PBE0's charges and bond orders, in the DFT code (13 atoms): 323 s on 4 vCPUs (AMD EPYC).", "PBE0-D3(BJ) relaxations and vibrations, in the DFT code (16 atoms): 40 s on 8 vCPUs (AMD EPYC).", "single points in four functionals, with PBE0's charges and bond orders, in the DFT code (16 atoms): 56 s on 8 vCPUs (AMD EPYC).", "PBE0 single points without and with spin–orbit coupling, in the DFT code (29 atoms): 27 s on 8 vCPUs (AMD EPYC).", "CCSD(T) in a triple-zeta basis, and MP2 in a quadruple-zeta one, in the DFT code (29 atoms): 75 s on one H200.", "PBE0 single points without and with spin–orbit coupling, in the DFT code, 2 runs (13 to 16 atoms): 65 to 83 s each on 4 vCPUs (AMD EPYC).", "CCSD(T) in a triple-zeta basis, and MP2 in a quadruple-zeta one, in the DFT code, 2 runs (13 to 16 atoms): 399 to 677 s each on 16 vCPUs (AMD EPYC).", "PBE0-D3(BJ) single points of the two unrelaxed fragments, in the DFT code (13 atoms): 12 s on 8 vCPUs (AMD EPYC)."]}